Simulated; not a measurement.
{"formula": "La2CuN2", "space_group": "I4/mmm", "property": "plasma frequency and Fermi velocity", "method": {"name": "r²SCAN", "program": "The DFT code and BoltzTraP2 26.3.1", "known_error": "In our tests on 28 metals, its plasma frequencies missed the measured ones by 13% in the median and were mostly too high, most of all in the magnets Fe and FeSn, at 1.7 and 2.6 times the measured."}, "notes": ["BoltzTraP2 interpolated the bands from 210 irreducible k-points. The sums over the Fermi surface are at 300 K, without spin–orbit coupling. The plasma frequency is Drude's, unscreened. All electrons are taken to have one mean free path λ, which isn't calculated. Correlations that make electrons heavier are left out."], "values": {"plasma_frequency_eV": 3.95, "rms_fermi_velocity_1e5_m_per_s": 5.86, "resistivity_times_mean_free_path_1e-16_ohm_m2": 18.9, "lowest_plasma_frequency_eV": 3.53, "highest_plasma_frequency_eV": 4.15, "resistivity_times_mean_free_path_along_best_axis_1e-16_ohm_m2": 17.0, "resistivity_times_mean_free_path_along_worst_axis_1e-16_ohm_m2": 24.5}, "structure": {"cell": {"a": 3.787, "c": 12.125}, "sites": [["La", "4e", 0, 0, 0.3513], ["Cu", "2a", 0, 0, 0], ["N", "4e", 0, 0, 0.155]], "relaxed_in": "r²SCAN", "starting_structure": "a calculated one from the Alexandria database"}, "ground_state": {"method": "r²SCAN", "program": "dft", "energy_above_hull_meV_per_atom": 57, "magnetic_order": "none"}, "notes_on_the_results": {"notes": ["The plasma frequency is 4.15 eV in the ab plane and 3.53 along c, with a root mean square of 3.95. On their own k-mesh, these sums have 0.30 states per eV and atom at the Fermi level.", "The resistivity times λ is 17.0 × 10⁻¹⁶ Ω m² in the ab plane and 24.5 along c, with a harmonic mean of 18.9."]}, "run_times": {"this_property": ["r²SCAN single point with band energies, 3 runs (5 atoms, 512 k-points): from 9 s (bands at 89 k-points) to 14 s (bands at 320 k-points) on 4 vCPUs (AMD EPYC), summing to 34 s.", "BoltzTraP2, band interpolation and Boltzmann transport, 2 runs (5 atoms, 2 bands): 3 s (89 irreducible k-points) and 4 s (210 irreducible k-points) on 4 vCPUs (AMD EPYC).", "Together these used 2.7 vCPU-minutes."]}}